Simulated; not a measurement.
{"formula": "YbPd(CO3)2", "space_group": "P-1", "property": "plasma frequency and Fermi velocity", "method": {"name": "r²SCAN", "program": "The DFT code and BoltzTraP2 26.3.1", "known_error": "In our tests on 28 metals, its plasma frequencies missed the measured ones by 13% in the median and were mostly too high, most of all in the magnets Fe and FeSn, at 1.7 and 2.6 times the measured."}, "notes": ["BoltzTraP2 interpolated the bands from 2396 irreducible k-points. The sums over the Fermi surface are at 300 K, without spin–orbit coupling. The plasma frequency is Drude's, unscreened. All electrons are taken to have one mean free path λ, which isn't calculated. Correlations that make electrons heavier are left out.", "These are the figures of the magnetic order that is given, and can change much with that order.", "The remaining notes are on the crystal's structure and ground state.", "r²SCAN binds trivalent Yb too weakly, by about 0.6 eV for each Yb atom beyond its usual error, and divalent YbCl₂ by 0.4, in our tests against measurement. It also puts Yb's filled 4f levels too high, which narrows the gap of a compound of divalent Yb or closes it.", "r²SCAN can give a metal moments that are too large, or that the real one lacks, and can choose the wrong order."], "caution": "The crystal's structure or ground state is in some doubt; see the notes after the results.", "values": {"plasma_frequency_eV": 0.55, "rms_fermi_velocity_1e5_m_per_s": 0.55, "resistivity_times_mean_free_path_1e-16_ohm_m2": 102, "lowest_plasma_frequency_eV": 0.35, "highest_plasma_frequency_eV": 0.72, "resistivity_times_mean_free_path_along_best_axis_1e-16_ohm_m2": 65.1, "resistivity_times_mean_free_path_along_worst_axis_1e-16_ohm_m2": 209, "spin_polarisation_of_current_percent": 100}, "structure": {"cell": {"a": 4.739, "b": 5.099, "c": 5.845, "alpha": 92.46, "beta": 107.32, "gamma": 114.46}, "sites": [["Yb", "1a", 0, 0, 0], ["Pd", "1g", 0, 0.5, 0.5], ["C", "2i", 0.4719, 0.6843, 0.2394], ["O", "2i", 0.247, 0.3019, 0.7569], ["O", "2i", 0.252, 0.4408, 0.2655], ["O", "2i", 0.4179, 0.9037, 0.2057]], "relaxed_in": "r²SCAN", "starting_structure": "a calculated one from the Alexandria database"}, "ground_state": {"method": "r²SCAN", "program": "dft", "energy_above_hull_meV_per_atom": 48, "magnetic_order": "ferrimagnetic"}, "notes_on_the_results": {"notes": ["The plasma frequency is 0.72 eV at 17° from [1−1−1], 0.50 at 14° from the normal to the ab plane and 0.35 at 6° from [110], with a root mean square of 0.55.", "The resistivity times λ is 65.1 × 10⁻¹⁶ Ω m² at 15° from [1−1−1], 109 at 17° from the normal to the ab plane and 209 at 8° from [110], with a harmonic mean of 102.", "The mean plasma frequency is 0.00 eV for the spin of the positive moments and 0.55 eV for the spin of the negative moments, which add in squares. In these sums the two spins have 0.00 and 0.46 states per eV and atom. With one relaxation time, the current's spin polarisation is 100%, in favour of the spin of the negative moments.", "The remaining notes are on the crystal's structure and ground state.", "Started from a learned potential's guess instead, DFT relaxes the crystal into another form, with space group P-1 and 12.23 Å³ per atom, which is 3 meV per atom lower.", "With an open 4f shell on Yb, the crystal may really have a gap: in our tests r²SCAN left none in NaYbS₂, to which HSE06 gave 2.2 eV.", "Spin–orbit coupling takes the ground state's density of states at the Fermi level from 0.50 to 0.93 per eV per atom. So large a change may come from a sharp peak, and is then unreliable."]}, "run_times": {"this_property": ["r²SCAN single point with band energies, 7 runs (10 atoms, 960 k-points, spin-polarised): from 30 s (bands at 799 k-points) to 90 s (bands at 798 k-points) on 16 vCPUs, summing to 6.7 min.", "BoltzTraP2, band interpolation and Boltzmann transport, 3 runs (10 atoms, 3 bands): from 2 s (316 irreducible k-points) to 24 s (2,396 irreducible k-points) on 4 vCPUs (AMD EPYC), summing to 30 s.", "Together these used 1.8 vCPU-hours."]}}